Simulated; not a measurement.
{"molecule": "WO(OMe)", "what": "How methoxooxotungsten ionises, takes up an electron and breaks into ions, in the gas", "formula": "CH3O2W", "ligands": {"OMe": "methoxo"}, "about": "Each species is calculated as one molecule in vacuum, in its lowest form found. Molecules are chosen to fill series, and some have never been made.", "series": ["The ions of MO(OMe), in the gas", "The ions of W(O)X, in the gas", "The ions of WOₙ(OMe), in the gas", "The ions of WO(OMe)ₙ, in the gas", "Ions by the loss of O from MO(OMe), in the gas", "Ions by the loss of O from W(O)X, in the gas", "Ions by the loss of O from WO(OMe)ₙ, in the gas", "Ions by the loss of OMe from MO(OMe), in the gas", "Ions by the loss of X from W(O)X, in the gas", "Ions by the loss of OMe from WOₙ(OMe), in the gas"], "method": {"program": "PySCF 2.15.1, with density fitting. Our own code converges most of its orbitals, by direct minimisation, moves the atoms, and does some of its sums in a faster order.", "structures": "Relaxed in ωB97X-D3(BJ) and def2-TZVP (def2-SVP on C and H past 12 atoms), with core potentials beyond Kr, and with diffuse s and p functions for an anion. Differences of its forces gave the harmonic vibrations. Hirshfeld's charges and spins rest on spherical, spin-restricted Hartree–Fock atoms in their ground configurations, with fractional fillings.", "search": "A neutral's shapes, conformers and spins were searched with the learned potential OrbMol-v2, and then with DFT. Each ion was relaxed in its likely spins, first in def2-SVP, from the neutral's structure, from forms that the potential proposed and, with up to 8 atoms, from stretched and bent ones. It's the lowest form that any start reached, even if its bonds changed. Other isomers weren't searched for, and may lie lower.", "energies": "Differences of single points on those structures, with all electrons and scalar relativity (X2C), in x2c-TZVPPall with diffuse s, p and d functions (on H, x2c-TZVPall with a diffuse s). Each electronic state is the lowest found in ωB97X-D3(BJ), and the other methods start from it. Open shells are unrestricted, and so is a singlet where that was found to lower it. The main method is ωB97M-V, whose VV10 term is added after convergence, and B2GP-PLYP is a double hybrid. Each species has the spin that is lowest in ωB97M-V, unless all three other functionals put another lower. PBE0, and r²SCAN more so, tend to spread a hole or an extra electron too widely, which makes such ions too stable. An anion counts only if it holds its electron, in ωB97M-V and at its own structure, since the energy of one that doesn't depends on the basis.", "CCSD(T)": "On BHandHLYP's determinant of the same state, in x2c-QZVPPall with diffuse s to f functions (on H, x2c-TZVPPall with diffuse s and p). The empty orbitals are cut to the natural ones with fillings over about 10⁻⁴, and MP2 adds the rest. The valence is correlated, with the outer core of groups 1 to 12 and the filled d shell of groups 13 and 14. It isn't extrapolated to a complete basis.", "shared_terms": "Every method's value includes the same spin–orbit shift, from two-component X2C with Boettger's screening, in a split-valence basis, with 30% exact and 70% non-collinear Slater exchange, whose spin part is scaled where a transition metal's spin would otherwise change. In tests that scaling itself lowered a state by up to 0.14 eV (2% of an ionisation energy), and which states had it isn't recorded. The shift can also miss much of a degenerate level's lowering, which matters most in small radicals of heavy metals. Adiabatic values and thresholds are for 0 K, with the same unscaled zero-point energies. Vertical ones have none. An affinity is positive where the anion lies below the neutral.", "neutrals_whose_search_was_refined_in_PBE0-D3(BJ)_in_dft": ["WO", "OCH3"]}, "checks_against_measurements": ["On 24 measured vertical ionisation energies of transition metals' compounds (d⁰ and d¹⁰ halides and oxides, metallocenes and two carbonyls), ωB97M-V is off by a mean of 0.22 eV (2.3%), which passes the limit of 5% that was set beforehand, as do its trends. It had no case like this one, so this counts as unchecked.", "On 23 measured adiabatic ionisation energies of transition metals' compounds (small oxides, carbonyls, Cp compounds and three monofluorides), ωB97M-V is off by a mean of 0.22 eV (2.9%), which passes the limit of 5% that was set beforehand, as do its trends. It had no case like this one, so this counts as unchecked.", "On 36 measured adiabatic electron affinities of transition metals' compounds (mostly oxides and carbonyls, with only two halides), ωB97M-V is off by a mean of 0.20 eV (9.8%), which passes the limit of 12% that was set beforehand, as do its trends. It had no case like this one, so this counts as unchecked.", "On 14 measured vertical detachment energies (two thirds of them of metal halides' closed-shell anions), ωB97M-V is off by a mean of 0.13 eV (2.7%), but that is too few to judge. It gave no value for 1 more. Its mean signed error is -2.0%, and its largest is 0.22 eV. Its differences between related molecules are 17% off, and 5 of the 5 that are clearly not zero have the right sign. The other methods' mean errors are PBE0-D3(BJ) 11.1% on 14, r²SCAN-D4 15.0% on 14, B2GP-PLYP-D3(BJ) 5.4% on 14, CCSD(T) 1.2% on 14.", "On 16 measured thresholds of dissociative ionisation (of halomethanes, three hydrides and three carbonyls), ωB97M-V is off by a mean of 0.25 eV (2.1%), which passes the limit of 3% that was set beforehand, as do its trends. It had no case like this one, so this counts as unchecked.", "Vertical affinities and the other thresholds have no check of their own."], "check_of_the_search": "120 of these molecules, of up to 25 atoms, were drawn at random and calculated again from other starts, with twice the search. Of 63 main-group ones, 59 kept their ionisation energies and adiabatic affinity within 0.05 eV (about 0.5% of an ionisation energy), and in 1 a value changed by over 0.2 eV or only one search found the ion. Of 57 with a transition metal, 54 kept their ionisation energies and adiabatic affinity within 0.05 eV (about 0.5% of an ionisation energy), and in none a value changed by over 0.2 eV or only one search found the ion.", "check_in_a_second_code": "Psi4 1.11 repeated ωB97M-V's single points for 56 small molecules drawn at random, from its own first guess and with no search for the electronic state. Of 99 adiabatic ionisation energies and affinities, 88 agree within 0.02 eV (about 0.2% of an ionisation energy, or 1% of an affinity), and 9 differ by over 0.1 eV. In 8 of those Psi4's total energies are the higher, as they would be if it stopped in a higher state. The median difference is 0.3 meV. ", "doubts": ["Some of these results are doubtful; see the notes after them."], "ionisation": {"vertical_ionisation_energy": {"eV": {"ωB97M-V": 8.52, "PBE0-D3(BJ)": 8.54, "r²SCAN-D4": 8.43, "B2GP-PLYP-D3(BJ)": 8.37, "CCSD(T)": 8.46}, "agreement": "They agree on its sign, and span 0.17 eV (2% of ωB97M-V's).", "of_which_eV": {"spin–orbit": -0.04}}, "adiabatic_ionisation_energy": {"eV": {"ωB97M-V": 7.74, "PBE0-D3(BJ)": 7.74, "r²SCAN-D4": 7.62, "B2GP-PLYP-D3(BJ)": 7.56, "CCSD(T)": 7.73}, "agreement": "They agree on its sign, and span 0.18 eV (2% of ωB97M-V's).", "of_which_eV": {"zero-point": 0.02, "spin–orbit": -0.06}}, "the_ion's_relaxation_from_the_neutral's_structure_in_ωB97M-V_eV": -0.77, "the_orbital_that_is_emptied_in_ωB97M-V": {"percent_on": {"W 5d": 44, "W 6s": 37, "O 2p": 13, "beyond the free atoms' filled and partly filled shells": 5}, "rms_radius_Å": 1.5, "without_that_electron_it_is_a": "triplet"}}, "attachment": {"vertical_electron_affinity": {"eV": {"ωB97M-V": 1.44, "PBE0-D3(BJ)": 1.17, "r²SCAN-D4": 1.04, "B2GP-PLYP-D3(BJ)": 1.31, "CCSD(T)": 1.35}, "agreement": "They agree on its sign, and span 0.40 eV (28% of ωB97M-V's).", "of_which_eV": {"spin–orbit": 0.04}}, "adiabatic_electron_affinity": {"eV": {"ωB97M-V": 1.51, "PBE0-D3(BJ)": 1.21, "r²SCAN-D4": 1.07, "B2GP-PLYP-D3(BJ)": 1.39, "CCSD(T)": 1.44}, "agreement": "They agree on its sign, and span 0.44 eV (29% of ωB97M-V's).", "of_which_eV": {"zero-point": 0.03, "spin–orbit": 0.02}}, "anion's_vertical_detachment_energy": {"eV": {"ωB97M-V": 1.63, "PBE0-D3(BJ)": 1.31, "r²SCAN-D4": 1.16, "B2GP-PLYP-D3(BJ)": 1.47, "CCSD(T)": 1.5}, "agreement": "They agree on its sign, and span 0.47 eV (29% of ωB97M-V's).", "of_which_eV": {"spin–orbit": 0.04}}, "the_ion's_relaxation_from_the_neutral's_structure_in_ωB97M-V_eV": -0.06, "the_extra_electron's_orbital_in_the_relaxed_anion_in_ωB97M-V": {"percent_on": {"W 6s": 68, "W 5d": 24}, "rms_radius_Å": 2.0, "without_that_electron_it_is_a": "quartet"}}, "breaking": {"a_threshold_is": "The least energy that an electron has to bring, for two parts at rest in their lowest forms. An ion can appear later than that, since no barrier or rate of breaking is calculated, and attachment happens only at the molecule's resonances, which aren't calculated either. A negative threshold means that the step gives out energy. To break a bond into neutrals or an ion pair, an electron usually has to excite the molecule first, which can take several eV more than the energy given. Only the breaks that are listed were calculated, and another, such as one within a ligand or the loss of H2 or HX, may need less.", "breaks": [{"parts": [{"species": "W(OMe)", "name": "methoxotungsten", "spins": {"W(OMe)": "quartet", "W(OMe)⁺": "quintet", "W(OMe)⁻": "quintet"}, "in_ωB97M-V_eV": {"adiabatic ionisation energy": 7.18, "adiabatic electron affinity": 0.74}}, {"species": "O", "name": "oxygen atom", "spins": {"O": "triplet", "O⁺": "quartet", "O⁻": "doublet"}, "in_ωB97M-V_eV": {"adiabatic ionisation energy": 13.79, "adiabatic electron affinity": 1.47}}], "thresholds": [{"bond dissociation energy at 0 K": "WO(OMe) → W(OMe) + O", "eV": {"ωB97M-V": 7.47, "PBE0-D3(BJ)": 7.76, "r²SCAN-D4": 8.15, "B2GP-PLYP-D3(BJ)": 7.84, "CCSD(T)": 7.68}, "agreement": "They agree on its sign, and span 0.68 eV (9% of ωB97M-V's).", "of_which_eV": {"zero-point": -0.08, "spin–orbit": -0.2}}, {"dissociative ionisation": "e⁻ + WO(OMe) → W(OMe)⁺ + O + 2 e⁻", "eV": {"ωB97M-V": 14.66, "PBE0-D3(BJ)": 14.57, "r²SCAN-D4": 14.83, "B2GP-PLYP-D3(BJ)": 14.84, "CCSD(T)": 14.79}, "agreement": "They agree on its sign, and span 0.27 eV (2% of ωB97M-V's).", "of_which_eV": {"zero-point": -0.08, "spin–orbit": 0.01}, "dissociation_energy_of_WO(OMe)⁺_into_these_in_ωB97M-V_eV": 6.91}, {"dissociative ionisation": "e⁻ + WO(OMe) → W(OMe) + O⁺ + 2 e⁻", "eV": {"ωB97M-V": 21.26, "PBE0-D3(BJ)": 21.59, "r²SCAN-D4": 21.84, "B2GP-PLYP-D3(BJ)": 21.49, "CCSD(T)": 21.19}, "agreement": "They agree on its sign, and span 0.65 eV (3% of ωB97M-V's).", "of_which_eV": {"zero-point": -0.08, "spin–orbit": -0.2}, "dissociation_energy_of_WO(OMe)⁺_into_these_in_ωB97M-V_eV": 13.51}, {"dissociative attachment": "e⁻ + WO(OMe) → W(OMe)⁻ + O", "eV": {"ωB97M-V": 6.73, "PBE0-D3(BJ)": 6.93, "r²SCAN-D4": 7.26, "B2GP-PLYP-D3(BJ)": 7.19, "CCSD(T)": 6.88}, "agreement": "They agree on its sign, and span 0.53 eV (8% of ωB97M-V's).", "of_which_eV": {"zero-point": -0.12, "spin–orbit": 0.02}, "dissociation_energy_of_WO(OMe)⁻_into_these_in_ωB97M-V_eV": 8.24}, {"dissociative attachment": "e⁻ + WO(OMe) → W(OMe) + O⁻", "eV": {"ωB97M-V": 6.0, "PBE0-D3(BJ)": 6.39, "r²SCAN-D4": 6.66, "B2GP-PLYP-D3(BJ)": 6.46, "CCSD(T)": 6.29}, "agreement": "They agree on its sign, and span 0.66 eV (11% of ωB97M-V's).", "of_which_eV": {"zero-point": -0.08, "spin–orbit": -0.2}, "dissociation_energy_of_WO(OMe)⁻_into_these_in_ωB97M-V_eV": 7.51}, {"ion pair": "e⁻ + WO(OMe) → W(OMe)⁺ + O⁻ + e⁻", "eV": {"ωB97M-V": 13.19, "PBE0-D3(BJ)": 13.2, "r²SCAN-D4": 13.34, "B2GP-PLYP-D3(BJ)": 13.46, "CCSD(T)": 13.4}, "agreement": "They agree on its sign, and span 0.27 eV (2% of ωB97M-V's).", "of_which_eV": {"zero-point": -0.08, "spin–orbit": 0.01}}]}, {"parts": [{"species": "WO", "name": "tungsten monoxide", "spins": {"WO": "triplet", "WO⁺": "quartet", "WO⁻": "quartet"}, "in_ωB97M-V_eV": {"adiabatic ionisation energy": 8.07, "adiabatic electron affinity": 0.99}}, {"species": "OCH3", "name": "methoxy radical", "spins": {"OCH3": "doublet", "OCH3⁺": "singlet", "OCH3⁻": "singlet"}, "in_ωB97M-V_eV": {"adiabatic ionisation energy, to OCH3⁺ (rearranged)": 7.17, "adiabatic electron affinity": 1.46}, "notes": ["OCH3⁺ has 1 stretched or broken C–H bond (1.89 Å) and 1 new O–H contact at a bonding distance (0.98 Å).", "In the search's def2-SVP, the lowest form with the neutral's bonds is a triplet 3.5 eV higher, which may not be a minimum."]}], "thresholds": [{"bond dissociation energy at 0 K": "WO(OMe) → WO + OCH3", "eV": {"ωB97M-V": 4.28, "PBE0-D3(BJ)": 4.5, "r²SCAN-D4": 4.72, "B2GP-PLYP-D3(BJ)": 4.44, "CCSD(T)": 4.33}, "agreement": "They agree on its sign, and span 0.44 eV (10% of ωB97M-V's).", "of_which_eV": {"zero-point": -0.14, "spin–orbit": -0.01}}, {"dissociative ionisation": "e⁻ + WO(OMe) → WO⁺ + OCH3 + 2 e⁻", "eV": {"ωB97M-V": 12.35, "PBE0-D3(BJ)": 12.24, "r²SCAN-D4": 12.3, "B2GP-PLYP-D3(BJ)": 12.32, "CCSD(T)": 12.29}, "agreement": "They agree on its sign, and span 0.11 eV (1% of ωB97M-V's).", "of_which_eV": {"zero-point": -0.14, "spin–orbit": 0.02}, "dissociation_energy_of_WO(OMe)⁺_into_these_in_ωB97M-V_eV": 4.61}, {"dissociative ionisation": "e⁻ + WO(OMe) → WO + OCH3⁺ (rearranged) + 2 e⁻", "eV": {"ωB97M-V": 11.45, "PBE0-D3(BJ)": 11.86, "r²SCAN-D4": 12.16, "B2GP-PLYP-D3(BJ)": 11.61, "CCSD(T)": 11.47}, "agreement": "They agree on its sign, and span 0.71 eV (6% of ωB97M-V's).", "of_which_eV": {"zero-point": -0.03, "spin–orbit": -0.01}, "dissociation_energy_of_WO(OMe)⁺_into_these_in_ωB97M-V_eV": 3.71}, {"dissociative attachment": "e⁻ + WO(OMe) → WO⁻ + OCH3", "eV": {"ωB97M-V": 3.29, "PBE0-D3(BJ)": 3.44, "r²SCAN-D4": 3.55, "B2GP-PLYP-D3(BJ)": 3.6, "CCSD(T)": 3.39}, "agreement": "They agree on its sign, and span 0.31 eV (9% of ωB97M-V's).", "of_which_eV": {"zero-point": -0.15, "spin–orbit": -0.12}, "dissociation_energy_of_WO(OMe)⁻_into_these_in_ωB97M-V_eV": 4.81}, {"dissociative attachment": "e⁻ + WO(OMe) → WO + OCH3⁻", "eV": {"ωB97M-V": 2.82, "PBE0-D3(BJ)": 3.12, "r²SCAN-D4": 3.33, "B2GP-PLYP-D3(BJ)": 2.94, "CCSD(T)": 2.79}, "agreement": "They agree on its sign, and span 0.54 eV (19% of ωB97M-V's).", "of_which_eV": {"zero-point": -0.17, "spin–orbit": -0.01}, "dissociation_energy_of_WO(OMe)⁻_into_these_in_ωB97M-V_eV": 4.33}, {"ion pair": "e⁻ + WO(OMe) → WO⁻ + OCH3⁺ (rearranged) + e⁻", "eV": {"ωB97M-V": 10.47, "PBE0-D3(BJ)": 10.81, "r²SCAN-D4": 10.99, "B2GP-PLYP-D3(BJ)": 10.77, "CCSD(T)": 10.54}, "agreement": "They agree on its sign, and span 0.52 eV (5% of ωB97M-V's).", "of_which_eV": {"zero-point": -0.04, "spin–orbit": -0.12}}]}], "notes": ["In ωB97M-V the lowest dissociative ionisation here is e⁻ + WO(OMe) → WO + OCH3⁺ (rearranged) + 2 e⁻, at 11.45 eV. It's the lowest in the other methods too.", "Of the thresholds given, the lowest whose ion keeps its own bonds is e⁻ + WO(OMe) → WO⁺ + OCH3 + 2 e⁻, at 12.35 eV.", "In ωB97M-V the lowest dissociative attachment here is e⁻ + WO(OMe) → WO + OCH3⁻, at 2.82 eV. It's the lowest in the other methods too."]}, "structures": [{"species": "WO(OMe)", "spin": "quartet", "⟨S²⟩_in_ωB97M-V": 3.76, "spins_relaxed": ["doublet", "quartet"], "electronic_energies_of_other_low_spins_over_this_one_eV": {"doublet": {"ωB97M-V": 0.3, "PBE0-D3(BJ)": 0.44, "r²SCAN-D4": 0.26, "B2GP-PLYP-D3(BJ)": 0.34, "note": "This is a mixture of spins (⟨S²⟩ is 1.34 in ωB97M-V), so the pure doublet's gap may differ much."}}, "starts_relaxed": {"by the learned potential": 50, "by DFT": 10}, "in_ωB97X-D3(BJ)": {"parts": [{"part": "W", "count": 1, "Hirshfeld_charge_e": 0.53, "Hirshfeld_spin": 2.95}, {"part": "O", "count": 1, "distances_Å": {"W–O": 1.703}, "Hirshfeld_charge_e": -0.39, "Hirshfeld_spin": 0.0}, {"part": "OMe", "count": 1, "distances_Å": {"W–O": 1.889}, "Hirshfeld_charge_e": -0.14, "Hirshfeld_spin": 0.05}], "angles_degrees": {"O–W–O": [147]}, "zero_point_energy_eV": 1.209, "harmonic_wavenumbers_cm⁻¹": "41 81 206 245 530 1024 1187 1189 1212 1488 1502 1507 3047 3122 3128", "atoms_Å": "W 0.000 0.000 0.000; O 0.830 -0.127 1.482; C -1.442 -2.069 -1.977; O -0.922 -0.908 -1.376; H -0.701 -2.874 -1.963; H -2.337 -2.400 -1.444; H -1.708 -1.849 -3.014"}}, {"species": "WO(OMe)⁺", "spin": "triplet", "⟨S²⟩_in_ωB97M-V": 2.01, "spins_relaxed": ["singlet", "triplet", "quintet"], "electronic_energies_of_other_low_spins_over_this_one_eV": {"singlet": {"ωB97M-V": 0.11, "PBE0-D3(BJ)": 0.17, "r²SCAN-D4": 0.1, "B2GP-PLYP-D3(BJ)": 0.12, "note": "This is a mixture of spins (⟨S²⟩ is 0.78 in ωB97M-V), so the pure singlet's gap may differ much."}}, "starts_relaxed": {"by the learned potential": 60, "by DFT": 14}, "in_ωB97X-D3(BJ)": {"parts": [{"part": "W", "count": 1, "Hirshfeld_charge_e": 1.09, "Hirshfeld_spin": 1.92}, {"part": "O", "count": 1, "distances_Å": {"W–O": 1.658}, "Hirshfeld_charge_e": -0.2, "Hirshfeld_spin": 0.0}, {"part": "OMe", "count": 1, "distances_Å": {"W–O": 1.794}, "Hirshfeld_charge_e": 0.12, "Hirshfeld_spin": 0.08}], "angles_degrees": {"O–W–O": [115]}, "zero_point_energy_eV": 1.229, "harmonic_wavenumbers_cm⁻¹": "90 125 163 304 602 1081 1148 1169 1183 1482 1485 1489 3095 3201 3208", "atoms_Å": "W 0.000 0.000 0.000; O 0.533 -0.875 1.303; C -1.354 -2.244 -1.696; O -0.859 -0.959 -1.249; H -0.526 -2.951 -1.685; H -2.150 -2.555 -1.022; H -1.731 -2.098 -2.707"}}, {"species": "WO(OMe)⁻", "spin": "triplet", "⟨S²⟩_in_ωB97M-V": 2.03, "spins_relaxed": ["singlet", "triplet", "quintet"], "electronic_energies_of_other_low_spins_over_this_one_eV": {"singlet": {"ωB97M-V": 0.36, "PBE0-D3(BJ)": 0.26, "r²SCAN-D4": -0.06, "B2GP-PLYP-D3(BJ)": 0.27, "note": "This is a mixture of spins (⟨S²⟩ is 1.00 in ωB97M-V), so the pure singlet's gap may differ much. It's probably about twice as large."}}, "starts_relaxed": {"by the learned potential": 60, "by DFT": 14}, "in_ωB97X-D3(BJ)": {"parts": [{"part": "W", "count": 1, "Hirshfeld_charge_e": -0.17, "Hirshfeld_spin": 2.04}, {"part": "O", "count": 1, "distances_Å": {"W–O": 1.734}, "Hirshfeld_charge_e": -0.5, "Hirshfeld_spin": -0.04}, {"part": "OMe", "count": 1, "distances_Å": {"W–O": 1.935}, "Hirshfeld_charge_e": -0.33, "Hirshfeld_spin": 0.0}], "angles_degrees": {"O–W–O": [159]}, "zero_point_energy_eV": 1.178, "harmonic_wavenumbers_cm⁻¹": "8 52 186 209 463 964 1184 1190 1232 1476 1499 1502 2979 3026 3034", "atoms_Å": "W 0.000 0.000 0.000; O 1.391 0.832 -0.618; C -2.434 -2.072 -0.533; O -1.538 -1.174 0.019; H -2.051 -3.102 -0.476; H -3.395 -2.042 0.003; H -2.632 -1.847 -1.590"}}], "notes_on_the_results": {"doubts": ["The singlet of WO(OMe)⁺ lies too close to its triplet to be sure of its spin.", "The methods disagree on the spin of WO(OMe)⁻: the singlet is lower in r²SCAN-D4, by up to 0.06 eV. The relaxed WO(OMe)⁻ is taken as the triplet in every method.", "The methods disagree on the spin of W(OMe): the sextet is lower in PBE0-D3(BJ) and r²SCAN-D4, by up to 0.33 eV. The relaxed W(OMe) is taken as the quartet in every method.", "The methods disagree on the spin of WO: the singlet is lower in r²SCAN-D4, by up to 0.03 eV. The relaxed WO is taken as the triplet in every method."]}, "run_times": ["search over shapes, conformers and spins, with the learned potential OrbMol-v2, 2 runs (6 to 7 atoms): 28 to 29 s each on 4 vCPUs (AMD EPYC).", "ωB97X-D3(BJ) relaxations of a neutral species, with its vibrations, and its single points in four functionals and with spin–orbit coupling, and its ions at that structure, its Hartree–Fock orbitals and its dipole in small fields, in PySCF, 5 runs (1 to 7 atoms): 36 to 1,229 s each on 4 vCPUs (AMD EPYC).", "CCSD(T) in a quadruple-zeta basis, in PySCF, 6 runs (7 atoms): 266 to 788 s each on 16 vCPUs (AMD EPYC).", "search over the ions' shapes, conformers and spins, with the learned potential OrbMol-v2, 3 runs (5 to 7 atoms): 29 to 49 s each on 4 vCPUs (AMD EPYC).", "ωB97X-D3(BJ) relaxations of a cation, with its vibrations, and its single points in four functionals and with spin–orbit coupling, in PySCF, 5 runs (1 to 7 atoms): 7 to 1,062 s each on 4 vCPUs (AMD EPYC).", "ωB97X-D3(BJ) relaxations of an anion, with its vibrations, and its single points in four functionals and with spin–orbit coupling, in PySCF, 5 runs (1 to 7 atoms): 10 to 1,228 s each on 4 vCPUs (AMD EPYC, Intel Xeon).", "CCSD(T) in a quadruple-zeta basis, in PySCF, 6 runs (6 atoms): 169 to 361 s each on 8 vCPUs (AMD EPYC).", "CCSD(T) in a quadruple-zeta basis, in PySCF, 9 runs (1 to 5 atoms): 5 to 152 s each on 4 vCPUs (AMD EPYC)."]}